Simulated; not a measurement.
{"step": "CH3CO* → CH3C* + O*", "face": "Ru(10-15)", "about": "Part of a network of reactions for the thermal atomic layer deposition of Ru on itself. The slab was cut from the crystal at rev-vdW-DF2's lattice (a = 2.711, c = 4.276 Å), and is 7.2 Å thick, with its lowest 50% of atoms held. It has narrow (0001) terraces, between steps of both close-packed sorts. In rev-vdW-DF2's tests of this slab with Cl, CO and an adatom, a finer k-mesh than the energies' moved an energy of adsorption by up to 0.01 eV (0.6%), a wider cell (where the site was the same) by 0.01 eV (0.6%), and more held layers by 0.13 eV (7.0%), where the percentages are of those energies' mean size.", "method": "Plane-wave PAW DFT in our DFT code. rev-vdW-DF2 made the structures and vibrations, from starts that learned potentials proposed, and r²SCAN+rVV10, optB88-vdW and RPBE are single points on those structures. optB88-vdW is close kin to rev-vdW-DF2, so their agreement shows little, and RPBE has no dispersion, so it binds large fragments too weakly. A star marks what is adsorbed. Each fragment is alone in its cell on a clean face, where a film that grows is crowded and rough. Energies are electronic, with no zero-point energy unless they say so. The slab is Ru80, with its lowest 40 atoms held, in a cell of 1.35 nm² by 22.5 Å, with a dipole correction. Its k-mesh is 2×2 shifted for structures and 3×3 for energies, which are extrapolated from a Gaussian smearing of 0.2 eV. Each energy had a search for lower electronic states. rev-vdW-DF2's also tested for a magnet, and the other methods have spin only where it found one. Wavenumbers are with the slab held still, so by the reduced mass the stretch of a bond to one of its atoms is too low, by up to about half where that atom is much the lighter. Reactants and products are each at their lowest found, and apart, from runs that aren't among those timed here. Atoms count as bonded within 1.22 times the sum of their covalent radii plus 0.1 Å, and hollows of different stacking aren't told apart.", "search": "The learned potential PET-MAD began 18 scans and 40 guesses with the bonds half made, and refined the lowest, which it also tried at 24 other places. Another learned potential climbed from 32 copies of the lowest tops. DFT tried 4 of the lowest paths, and a lower one may exist. Moves between sites and conformers are taken to be faster than the step. One calculator jumped between all these structures, which is the likely cause of any warning on its trajectory's energy.", "known_errors": ["Against 15 barriers of small molecules on Ru, Rh, Ir and NiAl, derived from measurements (three are those of functionals that match molecular beams, one of them RPBE), the mean absolute error was 0.41 eV (46% of the mean size) in rev-vdW-DF2, 0.50 (55%) in r²SCAN+rVV10, 0.35 (39%) in optB88-vdW and 0.16 (18%) in RPBE. On average rev-vdW-DF2 put the 7 from the gas 0.56 eV (77%) too low, the 5 splittings on the surface 0.29 eV (31%) too low and the 3 recombinations 0.28 eV (22%) too high. In rev-vdW-DF2, 29 differences between them of over 0.2 eV (0.87 on average) were 58% off, and 86% had the right sign. So rev-vdW-DF2 missed our pass mark (0.2 eV and 25%, with differences under 50% off and 85% right in sign). RPBE met it. Trends between faces are barely tested. No measured case had a halogen, a precursor or a large ligand, or was on Mo or a silicide.", "A random 162 steps were searched again on PET-MAD alone, about three times as hard and from another seed. In rev-vdW-DF2 its top was over 0.1 eV lower (about 14% of a typical barrier) in 24, and that much higher in 11. Only 10 of the lower ones were converged saddles that lead to the products, and those were at most 0.5 eV lower.", "As a test of the program alone, VASP made r²SCAN+rVV10 single points on the same structures for 1099 steps of smaller fragments without spin. Its barriers differed from our DFT code's by a mean 0.004 eV (0.6% of their mean size), and by at most 0.03."], "outcome": "The top is a saddle that was converged on DFT's forces, with a negative curvature along its mode. DFT relaxations from its two sides gave the structures before and after it. Those could stop at 0.05 eV/Å, so either may be a shelf and no true minimum.", "top_above_the_reactants_eV": {"rev-vdW-DF2": 0.57, "r²SCAN+rVV10": 0.55, "optB88-vdW": 0.59, "RPBE": 0.78, "range": "0.23 eV, 37% of their mean size (0.04 eV without RPBE)"}, "reaction_energy_eV": {"rev-vdW-DF2": -0.94, "r²SCAN+rVV10": -1.05, "optB88-vdW": -0.87, "RPBE": -0.79, "range": "0.26 eV, 28% of their mean size (0.18 eV without RPBE)", "signs": "agree"}, "rates": {"about": "By transition-state theory, at kT/h over the highest in free energy of the top and the two sides, with no tunnelling, diffusion or count of equivalent paths. Where two fragments meet, a constant is per site, and is to be multiplied by both coverages. The adsorbate's atoms vibrate harmonically on a rigid slab, with imaginary modes and those under 50 cm⁻¹ raised to that, which understates the entropy of what is loosely bound.", "°C": [200, 300, 400], "forward": {"rev-vdW-DF2_zero_point_change_to_the_top_eV": -0.05, "rev-vdW-DF2_prefactor_over_the_top_at_300_°C_per_s": "4.1e+12", "log10_rate_constant_per_s": {"rev-vdW-DF2": [7.0, 8.0, 8.7], "r²SCAN+rVV10": [7.3, 8.2, 8.9], "optB88-vdW": [6.8, 7.8, 8.6], "RPBE": [4.7, 6.1, 7.1], "range": [2.6, 2.1, 1.8], "range_without_RPBE": [0.5, 0.4, 0.3]}}, "backward": {"rev-vdW-DF2_zero_point_change_to_the_top_eV": 0.02, "rev-vdW-DF2_prefactor_over_the_top_at_300_°C_per_s": "2.3e+12", "log10_rate_constant_per_s": {"rev-vdW-DF2": [-3.9, -1.1, 0.9], "r²SCAN+rVV10": [-4.8, -1.8, 0.3], "optB88-vdW": [-3.4, -0.6, 1.3], "RPBE": [-4.6, -1.6, 0.4], "range": [1.4, 1.2, 1.0], "range_without_RPBE": [1.4, 1.2, 1.0]}}}, "in_rev-vdW-DF2": {"apart": {"CH3CO*": "C to 2 Ru; O to 2 Ru", "CH3C*": "C to 4 Ru", "O*": "O to 2 Ru"}, "along_the_path": {"before": {"eV_against_the_top_on_the_structures_mesh": -0.19, "parting_C5–O6_Å": 1.41, "bonded": "C to 2 Ru; O to 3 Ru"}, "top": {"eV_against_the_top_on_the_structures_mesh": 0.0, "parting_C5–O6_Å": 1.77, "bonded": "C to 2 Ru; O to 3 Ru"}, "after": {"eV_against_the_top_on_the_structures_mesh": -0.5, "parting_C5–O6_Å": 2.67, "bonded": "C to 2 Ru; O to 3 Ru"}}, "at_the_top": {"bonds_to_the_slab_Å": {"C5–Ru(s)": [2.02, 2.02], "O6–Ru(s)": [2.06, 2.06, 2.07]}, "own_bonds_Å": {"C1–H2": 1.1, "C1–H3": 1.1, "C1–H4": 1.1, "C1–C5": 1.49, "C5–O6": 1.77}, "bader_charge_e": -0.93, "bader_charges_e": {"C1": 0.04, "H2": 0.03, "H3": 0.03, "H4": 0.03, "C5": -0.21, "O6": -0.86}, "work_function_eV": {"clean": 4.87, "with_it": 4.64}, "d_band_centre_of_the_bonded_atoms_when_clean_eV": -1.45, "largest_move_of_a_slab_atom_Å": 0.1, "wavenumbers_cm-1": "445i 118 168 180 331 358 404 405 506 951 963 1103 1328 1400 1403 2914 2972 3002", "structure_Å": "C1 0.00 0.00 2.32; H2 -0.72 0.82 2.50; H3 0.82 0.10 3.05; H4 -0.51 -0.96 2.50; C5 0.55 0.06 0.94; O6 -0.93 -0.10 0.00; Ru(s) 1.82 -1.11 -0.10; Ru(s) 1.54 1.48 -0.10; Ru(s) -0.41 -1.46 -1.46; Ru(s) -0.72 1.34 -1.46; Ru(s) -2.87 -0.31 -0.68"}}, "run_times": ["a search for a fragment's poses with the learned potential PET-MAD (86 atoms): 494 s on 16 vCPUs (AMD EPYC).", "a search for a step's saddles with the learned potential PET-MAD (86 atoms): 1,107 s on 16 vCPUs (Intel Xeon).", "rev-vdW-DF2 search for a saddle and its ends in our DFT code, with the learned potential PET-MAD choosing the steps, 2 runs (86 atoms): 852 to 1,190 s each on 16 vCPUs (AMD EPYC, Intel Xeon).", "rev-vdW-DF2 relaxation of a slab in our DFT code (80 atoms): 45 s on 16 vCPUs (AMD EPYC).", "rev-vdW-DF2 single point on a slab in our DFT code, with a search for lower electronic states, 3 runs (80 to 86 atoms): 29 to 1,017 s each on 16 vCPUs (AMD EPYC, Intel Xeon).", "r²SCAN+rVV10 single point on a slab in our DFT code, with a search for lower electronic states, 2 runs (80 to 86 atoms): 156 to 175 s each on 16 vCPUs (AMD EPYC).", "optB88-vdW single point on a slab in our DFT code, with a search for lower electronic states, 2 runs (80 to 86 atoms): 53 to 54 s each on 16 vCPUs (AMD EPYC).", "RPBE single point on a slab in our DFT code, with a search for lower electronic states, 2 runs (80 to 86 atoms): 37 to 42 s each on 16 vCPUs (AMD EPYC).", "searches for saddles and their ends with a learned potential, and not DFT (86 atoms): 22 s on one shared H100.", "rev-vdW-DF2 force constants of an adsorbate by finite differences in our DFT code (86 atoms): 851 s on 16 vCPUs (AMD EPYC)."]}